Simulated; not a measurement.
{"formula": "NbON", "space_group": "P2_1/c", "property": "point defect", "of": {"defect": "interstitial O"}, "method": {"name": "HSE06 supercell at one k-point, with the atoms held where r²SCAN left them after a search in PBEsol, and corrected for its size", "program": "VASP 6.6.1, with our DFT code for the band gap and the permittivities, and pydefect 0.10.1 for the correction", "known_error": "This sort of defect wasn't checked systematically, but donors' levels deeper than 0.1 eV were 0.3 eV from measured ones on average, and anion vacancies' 0.5 eV."}, "notes": ["Charges from +4 to −2 were calculated, in a supercell of 96 atoms whose images lie 10.4 Å apart. There, at one mean-value k-point, away from Γ, VASP relaxed 23 defect structures with PBEsol, and then, with r²SCAN, the best at each charge that the defect held. A relaxation stops, often at its first step in the second functional, once it is predicted to gain under 4 meV more in the first or 8 meV in the second, and that gain is counted. One that runs out of steps may have up to 50 meV left. The size correction (after Kumagai and Oba) uses a static permittivity of 22 to 40 by axis.", "The remaining notes are on the crystal's structure and ground state.", "The gap in r²SCAN is typically 20 to 30% too narrow, by our tests."], "caution": "Some of these results are doubtful; see the notes after them.", "structure": {"cell": {"a": 4.982, "b": 5.04, "c": 5.197, "beta": 99.72}, "sites": [["Nb", "4e", 0.2074, 0.0483, 0.2804], ["O", "4e", 0.4394, 0.1782, 0.6503], ["N", "4e", 0.0547, 0.7451, 0.5253]], "relaxed_in": "r²SCAN", "starting_structure": "a measured one from the Crystallography Open Database"}, "values": {"host_band_gap_eV": 2.76, "stable_charges": null, "transition_levels": [{"charges": "+4/+3", "above_valence_band_eV": 0.86, "below_conduction_band_eV": 1.91}, {"charges": "+3/+2", "above_valence_band_eV": 0.86, "below_conduction_band_eV": 1.9}, {"charges": "+2/+1", "above_valence_band_eV": 1.0, "below_conduction_band_eV": 1.76}, {"charges": "+1/-2", "above_valence_band_eV": null, "below_conduction_band_eV": null}]}, "ground_state": {"method": "r²SCAN", "program": "our DFT code", "energy_above_hull_meV_per_atom": 0, "magnetic_order": "none"}, "notes_on_the_results": {"notes": ["VASP then ran HSE06 on seven of the defect's structures and on the perfect cell, with the atoms held. Those are the states that were stable in r²SCAN or might become so, and the hybrid hasn't tested any other charge. The valence-band top is the perfect cell's highest level, moved by r²SCAN's step from its k-point to the true top, and the gap of 2.8 eV is HSE06's by our DFT code.", "The study in r²SCAN has these doubts. The closed shell at a charge of 0 came out unstable beside a stable open one, from whose structure it wasn't started. So a lower form or spin of it may have been missed, and its energy and levels aren't settled. The hybrid ran only on its structures, so a level beside a charge of 0 isn't settled here either.", "As the Fermi level rises through the gap, the defect's charge seems to go from +4 to +3, then +2, then +1, then −2. (+4/+3) lies 0.86 eV above the valence-band top and 1.91 eV below the conduction-band bottom. (+3/+2) lies 0.86 eV above the valence-band top and 1.90 eV below the conduction-band bottom. (+2/+1) lies 1.00 eV above the valence-band top and 1.76 eV below the conduction-band bottom. (+1/−2) isn't settled, and came out 2.09 eV above the valence-band top and 0.68 eV below the conduction-band bottom. It takes more than one electron at once (negative U), and there the charge 0 lies 0.44 eV higher and −1 lies 0.86 eV higher.", "Counting from the valence-band top, the study from r²SCAN's energies, in the same gap, has (+4/+3) at 0.87 eV; (+3/+2) at 0.92 eV; (+2/+1) at 1.05 eV; (+1/−2) at 2.03 eV. Not all of that study's levels are settled.", "At a charge of −2, it has 3 Nb at 2.04 to 2.17 Å, 3 N at 2.16 to 2.47 Å and 2 O at 2.25 to 2.33 Å. At a charge of +1, with one unpaired electron and 48% of the atoms' spin on one N, it has 4 Nb at 2.12 to 2.29 Å and 3 N at 2.24 to 2.57 Å, and one N atom has moved 2.1 Å away from it. At a charge of +2, it has 4 Nb at 2.17 to 2.25 Å, 5 N at 2.18 to 2.64 Å and 1 O at 2.55 Å, and one N atom has moved 2.2 Å away from it. At a charge of +3, with one unpaired electron and 55% of the atoms' spin on two N, it has 4 Nb at 2.14 to 2.27 Å, 3 N at 2.32 to 2.59 Å and 1 O at 2.54 Å, and one N atom has moved 2.3 Å away from it. At a charge of +4, it has 4 Nb at 2.10 to 2.32 Å, 1 N at 2.37 Å and 1 O at 2.53 Å, and one N atom has moved 2.4 Å away from it.", "At a charge of +4, HSE06 leaves a force of 2.3 eV/Å, net of any in the perfect cell, on an atom, so that state might gain up to some tenths of an eV by relaxing.", "Each charge's spin was chosen at a k-point that splits degenerate levels, and in PBEsol unless another came close there, so a higher one may be the true one. Only its likeliest places were calculated, so a lower one may have been missed. At a charge of +1, +2, +3 and +4 it has pushed one N so far that it may have taken that atom's site, and left that atom as the interstitial. The two may then cost less apart. Only the nearest neighbours are listed, so longer bonds may be left out.", "The charges +3 and +2 are stable by 0.07 eV at most, which is within this method's error, so they may not all be stable. In such a compound of Nb, HSE06's gap may be too wide as well as too narrow, and the levels' depths err with it."]}, "run_times": {"this_property": ["Our DFT code, r²SCAN single point (12 atoms, 80 k-points): 10 s on 4 vCPUs (Intel Xeon Platinum 8488C).", "Our DFT code, HSE06 single point with band energies (12 atoms, 80 k-points, bands at 5 k-points): 65 s on 16 vCPUs (AMD EPYC).", "Our DFT code, r²SCAN single point with band energies (12 atoms, 160 k-points, bands at 4 k-points): 11 s on 4 vCPUs (AMD EPYC).", "Our DFT code, r²SCAN DFPT Γ-point phonons, permittivity and Born charges with their ground state (12 atoms, 120 k-points, further k-points of its own for the field's response): 26 s on 16 vCPUs (AMD EPYC).", "pydefect, finite-size charge corrections, 30 runs: 2 to 3 s each on 4 vCPUs, summing to 69 s.", "Its runs, timed or not, include those on the perfect crystal, and the semilocal search for the defect's structures."]}}